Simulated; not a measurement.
{"formula": "Sc5HfZn6", "space_group": "Cmmm", "property": "plasma frequency and Fermi velocity", "method": {"name": "r²SCAN", "program": "The DFT code and BoltzTraP2 26.3.1", "known_error": "In our tests on 28 metals, its plasma frequencies missed the measured ones by 13% in the median and were mostly too high, most of all in the magnets Fe and FeSn, at 1.7 and 2.6 times the measured."}, "notes": ["BoltzTraP2 interpolated the bands from 2800 irreducible k-points. The sums over the Fermi surface are at 300 K, without spin–orbit coupling. The plasma frequency is Drude's, unscreened. All electrons are taken to have one mean free path λ, which isn't calculated. Correlations that make electrons heavier are left out.", "These are the figures of the magnetic order that is given, and can change much with that order."], "caution": "The crystal's structure or ground state is in some doubt; see the notes after the results.", "values": {"plasma_frequency_eV": 3.79, "rms_fermi_velocity_1e5_m_per_s": 3.88, "resistivity_times_mean_free_path_1e-16_ohm_m2": 14.5, "lowest_plasma_frequency_eV": 3.64, "highest_plasma_frequency_eV": 3.99, "resistivity_times_mean_free_path_along_best_axis_1e-16_ohm_m2": 12.9, "resistivity_times_mean_free_path_along_worst_axis_1e-16_ohm_m2": 15.7, "spin_polarisation_of_current_percent": -26}, "structure": {"cell": {"a": 4.692, "b": 14.099, "c": 6.644}, "sites": [["Sc", "2a", 0, 0, 0], ["Sc", "4i", 0, 0.332, 0], ["Sc", "4j", 0, 0.3337, 0.5], ["Hf", "2d", 0, 0, 0.5], ["Zn", "4l", 0, 0.5, 0.2502], ["Zn", "8n", 0, 0.1659, 0.2515]], "relaxed_in": "r²SCAN", "starting_structure": "a calculated one from the Alexandria database"}, "ground_state": {"method": "r²SCAN", "program": "dft", "energy_above_hull_meV_per_atom": 14, "magnetic_order": "ferromagnetic", "kind_of_order_is_decided_in_this_method": false}, "notes_on_the_results": {"notes": ["The plasma frequency is 3.99 eV along a, 3.75 along b and 3.64 along c, with a root mean square of 3.79.", "The resistivity times λ is 12.9 × 10⁻¹⁶ Ω m² along a, 15.1 along b and 15.7 along c, with a harmonic mean of 14.5.", "The mean plasma frequency is 2.30 eV for the majority spin and 3.02 eV for the minority spin, which add in squares. In these sums the two spins have 0.32 and 0.35 states per eV and atom, with root-mean-square velocities of 3.38 and 4.29 × 10⁵ m/s. With one relaxation time, the current's spin polarisation is 26%, in favour of the minority spin.", "The remaining notes are on the crystal's structure and ground state.", "The magnetic order is undecided, since the lowest states are too close to rank with confidence. DFT often gives a metal weak moments that the real one lacks, so this one's may not be real."]}, "run_times": {"this_property": ["r²SCAN single point with band energies, 12 runs (12 atoms, 480 k-points, spin-polarised): from 29 s (bands at 70 k-points) to 74 s (bands at 934 k-points) on 16 vCPUs (AMD EPYC), summing to 11 min.", "BoltzTraP2, band interpolation and Boltzmann transport, 5 runs (12 atoms, 17 bands): from 6 s (70 irreducible k-points) to 70 s (2,800 irreducible k-points) on 4 vCPUs (AMD EPYC), summing to 1.7 min.", "Together these used 3.0 vCPU-hours."]}}